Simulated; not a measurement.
{"formula": "Ag2BiO3", "space_group": "Pnn2", "property": "band gap under pressure", "method": {"name": "r²SCAN, from cells of slightly less and more volume with the shape and atoms relaxed, at 0 K", "program": "dft", "known_error": "In our tests of r²SCAN on nine mostly stiff crystals without moments, the gap's dE/d ln V was on average 1.0 eV from the measured one and its dE/dP 7 meV per GPa, though a soft crystal's error per GPa can be many times that."}, "notes": ["The slopes leave out spin–orbit coupling, which can change them.", "The remaining notes are on the crystal's structure and ground state.", "r²SCAN puts Cu's and Ag's filled d levels too high, so such a compound's gap is typically 0.8 to 1.5 eV too narrow, and can close."], "caution": "Some of these results are doubtful; see the notes after them.", "structure": {"cell": {"a": 6.041, "b": 6.302, "c": 9.595}, "sites": [["Ag", "4c", 0.0278, 0.2532, 0], ["Ag", "4c", 0.2467, 0.0011, 0.2569], ["Bi", "2a", 0, 0, 0.6459], ["Bi", "2b", 0, 0.5, 0.3554], ["O", "4c", 0.1085, 0.7139, 0.5075], ["O", "4c", 0.1738, 0.6844, 0.1968], ["O", "4c", 0.1969, 0.8214, 0.8186]], "relaxed_in": "r²SCAN", "starting_structure": "a measured one from the Crystallography Open Database"}, "values": {"gap_slope_with_pressure_meV_per_GPa": null, "gap_slope_with_log_volume_eV": null, "least_direct_gap_slope_with_log_volume_eV": null, "hydrostatic_bulk_modulus_GPa": 105}, "ground_state": {"method": "r²SCAN", "program": "dft", "energy_above_hull_meV_per_atom": 0, "band_gap_eV": 0.97, "band_gap_with_spin_orbit_eV": 0.93, "magnetic_order": "none"}, "notes_on_the_results": {"notes": ["With 2% less and more volume (steps of 0.02 in ln V), and the shape and atoms relaxed, the pressure changes by +2.15 and −2.04 GPa, which is a bulk modulus of 105 GPa. Each 1% of volume changes a by 0.35%, b by 0.05% and c by 0.61%.", "The r²SCAN gap changes by +69 meV when squeezed and by −49 meV when stretched. Those make no single slope. The squeezed side alone gives a dE/d ln V of −3.46 eV and the stretched side −2.43, and neither counts as a result.", "The least direct gap changes by +69 meV when squeezed and by −49 meV when stretched. Those make no single slope. The squeezed side alone gives a dE/d ln V of −3.46 eV and the stretched side −2.43, and neither counts as a result."]}, "run_times": {"this_property": ["r²SCAN relaxation in a fixed cell, 8 runs (24 atoms, 96 k-points): from 27 s (1 step) to 96 s (7 steps) on 16 vCPUs (AMD EPYC), summing to 8.3 min.", "r²SCAN single point with band energies, 3 runs (24 atoms, bands at 76 k-points): from 28 s (24 k-points) to 32 s (72 k-points) on 16 vCPUs (AMD EPYC), summing to 88 s.", "Together these used 2.6 vCPU-hours."]}}